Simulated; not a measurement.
{"material": "amorphous SiO₂/largely crystalline HfO₂ with an oxide layer of 50% Be and 50% V, at 10.9×10¹⁴ cations/cm²", "family": "thinner and thicker dipole layers between amorphous silica and largely crystalline hafnia", "design": {"dopant": "V", "codopant": "Be", "share": 50, "cations": 12}, "added_cations_1e14_per_cm2": {"Be": 5.44, "V": 5.44}, "method": "Learned potentials made this structure. NEP89 quenched the two films, and PET-MAD relaxed them, and then, with every mass set to 25 u, melted the middle of the stack at 5000 K, held it at 3200 K for 4.5 ps, cooled it to 1400 K in 9 ps and then to 100 K, and relaxed it. r²SCAN at 500 eV (PAW, Γ point, dipole correction) then relaxed it for up to 12 steps, towards 0.12 eV/Å. Atoms tagged 0 stayed where the potentials put them, and those tagged 2 moved as one body. The undoped stacks' and crystalline oxides' values were calculated beforehand in the DFT code, with the same PAW files. A threshold shift is the vacuum step of a blank, which is the same stack with a layer of HfO₂, less this stack's. The blank's layer has as many cations as this one. What HSE06 adds to the blank is taken from a blank with eight. No cell was tested for whether bonds still join the silica to the hafnia.", "check_against_measurements": "At this dose the method failed its check. With La, Al and Y, mean shifts from the blank were 0.37 V off, where predicting no shift gives 0.29, though the three came out in the measured order. From the stack with no layer, which wasn't the check's zero, they were 0.20 V off. The measured values were interpolated or scaled from other doses, and the other elements and quantities are unchecked at this one. No measured shift was compared for Be. No measured shift was compared for V.", "limits": "There is no silicon channel, gate metal or fixed charge, and the layer was put at the interface by hand. The potentials have no explicit long-range electrostatics. PET-MAD's energies favour large dipoles more than r²SCAN's do, so it probably exaggerates differences between layers. The slab's free faces can set its gap. The melt's height is fixed by an assumed volume for each oxide, which the added thickness mostly repeats.", "note": "This is one small glass. Its step scatters from glass to glass by 0.6 to 1.2 V, depending on the layer, so only the mean of many is a prediction. A state's shares are as the DFT code divides it among the atoms, and another division would give other shares.", "zero_of_the_shifts": "The blank only adds HfO₂ to HfO₂, which should shift nothing, yet its vacuum step lies 0.41 ± 0.05 V from that of the stack with no layer, for an unknown cause. So the zero of these shifts is unsure by about that much, and those from the blank were mostly more negative than the measured ones. This layer's mean shift is negative from the blank and positive from the stack with no layer, so the calculation doesn't show which way it moves a threshold.", "threshold_shift_of_all_cells_V": {"mean": -0.042, "standard_error": 0.078, "cells": 124, "mean_from_the_stack_with_no_layer": 0.357}, "r2SCAN": {"vacuum_step_hafnia_less_silica_eV": -0.819, "slab_gap_eV": 1.623, "highest_filled_state_shares": {"O": 0.96, "Si": 0.0, "Hf": 0.04, "Be": 0.0, "V": 0.0}, "lowest_empty_state_shares": {"O": 0.26, "Si": 0.01, "Hf": 0.0, "Be": 0.01, "V": 0.72}, "threshold_shift_V": -1.112, "largest_force_left_eV_per_angstrom": 0.102, "dopants": {"Be": {"effective_coordination_number": 3.47, "oxygen_bond_angstrom": 1.596, "share_of_its_oxygens_on_Si": 0.06, "share_of_its_oxygens_on_Hf": 0.59}, "V": {"effective_coordination_number": 3.85, "oxygen_bond_angstrom": 1.715, "share_of_its_oxygens_on_Si": 0.3, "share_of_its_oxygens_on_Hf": 0.3}}, "Si_O_Si_bridges": 43, "oxygens_on_one_Si": 10, "O_O_bonds": 0}, "structure_from_the_learned_potentials": {"cell_angstrom": [10.5, 10.5, 30.0], "elements": "O O O Si O Si O Si O O O Si Si O Si O Si O O Si O O O Si Si O O O Si Si O Si O Si O Si O Si O Si O O Si O Si O O O O Si O O O O O O O O O O Si O Si O Si O O O O O Si O O O O O Hf O Hf Hf Hf Hf O O O O Hf O O Hf O O Hf O O Hf O O Hf O O O Hf O O O O Hf O Hf Hf O O O Hf O Hf O Hf O Hf O O Hf O O O O O O O O O O Hf Hf O Hf O Hf O O Hf O Be O O O V O O O O O O V O O O O O Be O Be O O V O Be O O Be O Be V V V", "tags": "000101100101110000010110110111000110101010011011010010101100001101010001111121112211212122222212221121112121221222111212111222212112112122122112111111111111111111111111111111111", "positions_angstrom": [[5.747, 2.725, 7.732], [1.735, 3.892, 5.763], [0.318, 4.396, 7.91], [6.447, 2.849, 9.193], [6.294, 5.914, 7.592], [4.595, 1.974, 11.557], [1.273, 3.907, 10.282], [0.259, 4.372, 6.282], [9.318, 0.576, 5.502], [6.078, 8.448, 12.516], [5.131, 6.697, 5.496], [0.269, 8.344, 11.75], [0.432, 5.013, 9.453], [6.818, 1.059, 14.445], [8.843, 1.992, 6.162], [10.344, 5.91, 5.879], [7.461, 5.685, 8.694], [9.013, 8.357, 6.142], [1.593, 8.544, 7.866], [6.074, 9.577, 11.339], [6.5, 4.325, 5.541], [5.632, 8.946, 9.915], [0.411, 9.541, 12.792], [5.953, 2.95, 6.143], [1.668, 7.953, 9.352], [2.491, 2.369, 16.54], [3.918, 0.04, 8.728], [9.615, 5.382, 10.44], [6.863, 7.38, 13.497], [4.268, 8.947, 9.072], [9.634, 3.344, 5.672], [9.035, 6.769, 6.344], [1.346, 0.962, 8.534], [1.79, 3.258, 11.691], [5.136, 0.418, 11.541], [6.416, 5.857, 5.963], [0.705, 8.829, 10.289], [2.049, 9.017, 6.383], [7.303, 1.54, 9.571], [10.226, 0.905, 8.565], [7.326, 6.486, 10.086], [4.352, 7.884, 7.835], [3.193, 3.701, 6.491], [1.281, 6.39, 9.323], [8.532, 6.419, 11.185], [0.735, 9.336, 5.526], [3.127, 8.253, 9.987], [7.73, 6.277, 12.61], [9.304, 1.963, 7.731], [8.254, 0.928, 10.711], [8.743, 6.346, 7.916], [9.842, 10.011, 7.838], [9.282, 7.804, 11.51], [4.4, 3.028, 5.578], [7.584, 8.002, 18.77], [3.531, 5.275, 6.972], [5.35, 2.899, 10.41], [2.998, 2.216, 11.344], [7.236, 1.981, 5.827], [2.794, 10.474, 6.491], [9.833, 9.723, 6.238], [7.792, 6.409, 5.388], [0.241, 9.849, 14.361], [8.263, 1.802, 12.102], [3.943, 6.858, 6.599], [9.744, 0.894, 10.111], [7.516, 4.09, 9.011], [7.59, 8.228, 14.689], [2.828, 7.73, 5.785], [3.059, 2.506, 7.614], [2.815, 0.906, 7.843], [7.632, 10.021, 11.18], [1.37, 5.525, 17.69], [8.942, 9.9, 17.436], [7.439, 10.312, 20.308], [3.802, 3.17, 18.641], [0.486, 5.694, 24.182], [7.985, 3.836, 18.989], [2.225, 9.709, 19.256], [0.444, 6.958, 20.452], [2.237, 8.358, 23.077], [7.485, 5.695, 24.182], [9.171, 6.87, 16.99], [9.267, 0.121, 14.341], [7.487, 6.947, 22.598], [4.366, 5.218, 16.396], [9.235, 8.358, 23.08], [4.041, 10.385, 20.158], [7.484, 4.223, 22.794], [5.732, 3.107, 23.084], [0.485, 9.473, 22.794], [9.234, 4.547, 24.609], [7.487, 0.442, 24.188], [7.483, 1.696, 22.606], [1.983, 10.102, 17.278], [0.486, 0.442, 24.188], [5.74, 9.795, 24.609], [2.235, 4.545, 24.611], [0.801, 7.175, 16.734], [2.173, 1.227, 19.304], [7.488, 9.476, 22.79], [7.67, 1.878, 17.203], [7.455, 1.918, 20.353], [10.428, 1.493, 16.912], [5.73, 1.739, 24.56], [9.212, 1.197, 19.248], [2.234, 6.987, 24.549], [0.515, 1.781, 20.397], [5.735, 6.99, 24.551], [3.984, 5.694, 24.18], [3.877, 7.067, 20.489], [3.982, 4.221, 22.791], [9.233, 9.794, 24.612], [9.237, 1.737, 24.56], [7.593, 8.644, 16.654], [2.3, 2.982, 20.962], [2.142, 4.333, 19.027], [2.233, 1.735, 24.562], [8.078, 6.042, 18.374], [5.733, 4.549, 24.606], [9.151, 9.569, 19.47], [0.465, 10.227, 20.192], [4.016, 8.312, 18.778], [2.233, 3.104, 23.086], [0.485, 6.946, 22.596], [3.986, 6.947, 22.596], [2.238, 9.792, 24.607], [9.54, 5.655, 19.725], [9.238, 6.988, 24.554], [4.171, 5.819, 18.892], [2.252, 8.25, 20.885], [0.485, 1.694, 22.604], [0.358, 3.43, 19.181], [5.926, 7.202, 16.986], [9.233, 3.107, 23.085], [4.026, 1.914, 20.279], [3.982, 1.696, 22.604], [5.738, 8.358, 23.077], [9.426, 8.195, 20.941], [3.988, 0.442, 24.187], [3.99, 9.474, 22.793], [9.22, 2.966, 21.009], [5.749, 9.577, 19.367], [0.485, 4.222, 22.794], [7.605, 3.367, 17.546], [5.743, 2.857, 20.988], [6.221, 9.954, 17.34], [0.667, 8.073, 18.695], [5.898, 5.173, 15.614], [1.207, 7.128, 12.312], [10.249, 4.99, 13.329], [5.862, 6.386, 14.331], [2.115, 5.721, 20.476], [4.885, 2.487, 13.079], [1.312, 0.495, 14.781], [1.454, 1.02, 16.455], [1.473, 6.14, 14.96], [4.267, 0.387, 14.522], [0.248, 8.603, 15.351], [9.074, 2.865, 14.379], [5.833, 1.273, 19.05], [6.243, 1.15, 17.438], [5.546, 8.135, 20.883], [9.015, 1.085, 17.583], [5.088, 1.928, 16.509], [0.588, 2.617, 12.531], [4.273, 6.826, 17.417], [2.964, 7.488, 16.637], [3.869, 2.553, 17.22], [7.198, 4.801, 16.9], [2.338, 4.528, 12.655], [9.444, 3.991, 19.729], [5.952, 3.761, 14.875], [10.16, 3.438, 13.368], [5.158, 1.668, 14.661], [8.366, 1.476, 13.822], [1.249, 5.724, 13.366]]}, "structure_after_r2SCAN": {"cell_angstrom": [10.5, 10.5, 30.0], "elements": "O O O Si O Si O Si O O O Si Si O Si O Si O O Si O O O Si Si O O O Si Si O Si O Si O Si O Si O Si O O Si O Si O O O O Si O O O O O O O O O O Si O Si O Si O O O O O Si O O O O O Hf O Hf Hf Hf Hf O O O O Hf O O Hf O O Hf O O Hf O O Hf O O O Hf O O O O Hf O Hf Hf O O O Hf O Hf O Hf O Hf O O Hf O O O O O O O O O O Hf Hf O Hf O Hf O O Hf O Be O O O V O O O O O O V O O O O O Be O Be O O V O Be O O Be O Be V V V", "tags": "000101100101110000010110110111000110101010011011010010101100001101010001111121112211212122222212221121112121221222111212111222212112112122122112111111111111111111111111111111111", "positions_angstrom": [[5.747, 2.725, 7.732], [1.735, 3.892, 5.763], [0.318, 4.396, 7.91], [6.451, 2.854, 9.181], [6.294, 5.914, 7.592], [4.596, 1.987, 11.514], [1.296, 3.896, 10.237], [0.259, 4.372, 6.282], [9.318, 0.576, 5.502], [6.109, 8.471, 12.427], [5.131, 6.697, 5.496], [0.289, 8.414, 11.675], [0.462, 5.018, 9.435], [6.901, 1.121, 14.347], [8.843, 1.992, 6.162], [10.344, 5.91, 5.879], [7.461, 5.685, 8.694], [9.013, 8.357, 6.142], [1.593, 8.544, 7.866], [6.101, 9.615, 11.283], [6.5, 4.325, 5.541], [5.663, 8.98, 9.863], [0.455, 9.684, 12.618], [5.953, 2.95, 6.143], [1.693, 7.944, 9.338], [2.742, 2.644, 16.188], [3.918, 0.04, 8.728], [9.657, 5.406, 10.42], [6.951, 7.453, 13.402], [4.278, 8.954, 9.061], [9.634, 3.344, 5.672], [9.035, 6.769, 6.344], [1.346, 0.962, 8.534], [1.824, 3.282, 11.65], [5.149, 0.439, 11.503], [6.416, 5.857, 5.963], [0.687, 8.843, 10.191], [2.049, 9.017, 6.383], [7.303, 1.538, 9.531], [10.226, 0.905, 8.565], [7.356, 6.504, 10.073], [4.352, 7.884, 7.835], [3.193, 3.701, 6.491], [1.332, 6.379, 9.304], [8.58, 6.447, 11.153], [0.735, 9.336, 5.526], [3.143, 8.262, 9.986], [7.791, 6.286, 12.573], [9.304, 1.963, 7.731], [8.264, 0.968, 10.681], [8.743, 6.346, 7.916], [9.842, 10.011, 7.838], [9.306, 7.846, 11.485], [4.4, 3.028, 5.578], [7.812, 8.268, 18.527], [3.531, 5.275, 6.972], [5.354, 2.913, 10.383], [3.0, 2.204, 11.302], [7.236, 1.981, 5.827], [2.794, 10.474, 6.491], [9.833, 9.723, 6.238], [7.792, 6.409, 5.388], [0.388, 10.057, 14.18], [8.275, 1.897, 12.032], [3.943, 6.858, 6.599], [9.759, 0.916, 10.108], [7.516, 4.09, 9.011], [7.754, 8.326, 14.508], [2.828, 7.73, 5.785], [3.059, 2.506, 7.614], [2.815, 0.906, 7.843], [7.658, 10.065, 11.159], [1.606, 5.812, 17.532], [9.166, 10.171, 17.183], [7.686, 10.614, 20.062], [4.025, 3.443, 18.4], [0.747, 6.025, 23.926], [8.252, 4.087, 18.736], [2.467, 10.015, 19.002], [0.686, 7.263, 20.215], [2.498, 8.69, 22.821], [7.746, 6.026, 23.926], [9.396, 7.103, 16.794], [9.4, 0.308, 14.238], [7.747, 7.278, 22.342], [4.539, 5.38, 16.299], [9.496, 8.689, 22.824], [4.286, 10.675, 19.903], [7.744, 4.554, 22.538], [5.993, 3.438, 22.828], [0.745, 9.804, 22.538], [9.494, 4.878, 24.353], [7.747, 0.773, 23.932], [7.744, 2.027, 22.35], [2.256, 10.408, 17.008], [0.746, 0.772, 23.932], [6.0, 10.126, 24.354], [2.496, 4.876, 24.356], [1.024, 7.415, 16.558], [2.426, 1.52, 19.068], [7.749, 9.807, 22.535], [7.895, 2.137, 16.948], [7.711, 2.23, 20.121], [10.679, 1.755, 16.677], [5.991, 2.07, 24.305], [9.451, 1.494, 18.988], [2.494, 7.318, 24.294], [0.765, 2.083, 20.149], [5.996, 7.321, 24.296], [4.245, 6.026, 23.924], [4.112, 7.374, 20.263], [4.242, 4.552, 22.536], [9.494, 10.124, 24.356], [9.497, 2.068, 24.305], [7.818, 8.88, 16.448], [2.562, 3.3, 20.702], [2.416, 4.634, 18.863], [2.493, 2.066, 24.307], [8.293, 6.29, 18.171], [5.993, 4.88, 24.35], [9.39, 9.87, 19.219], [0.701, 10.541, 19.924], [4.246, 8.58, 18.522], [2.494, 3.435, 22.831], [0.746, 7.277, 22.341], [4.246, 7.278, 22.341], [2.498, 10.124, 24.352], [9.775, 5.945, 19.491], [9.498, 7.319, 24.298], [4.394, 6.088, 18.714], [2.491, 8.577, 20.632], [0.746, 2.026, 22.349], [0.622, 3.731, 18.941], [6.115, 7.446, 16.786], [9.494, 3.438, 22.83], [4.294, 2.204, 20.044], [4.243, 2.027, 22.349], [5.999, 8.69, 22.822], [9.681, 8.508, 20.679], [4.248, 0.773, 23.932], [4.25, 9.806, 22.538], [9.48, 3.277, 20.754], [5.996, 9.864, 19.139], [0.746, 4.552, 22.539], [7.852, 3.622, 17.302], [6.004, 3.184, 20.726], [6.457, 10.214, 17.117], [0.929, 8.377, 18.448], [6.029, 5.282, 15.466], [1.272, 7.223, 12.21], [10.388, 5.106, 13.295], [5.904, 6.52, 14.222], [2.351, 6.044, 20.288], [4.896, 2.547, 13.012], [1.478, 0.71, 14.518], [1.695, 1.295, 16.169], [1.693, 6.279, 14.822], [4.383, 0.419, 14.488], [0.449, 8.822, 15.168], [9.088, 3.043, 14.288], [6.084, 1.563, 18.825], [6.48, 1.394, 17.236], [5.792, 8.444, 20.63], [9.246, 1.354, 17.336], [5.251, 2.093, 16.368], [0.614, 2.688, 12.513], [4.476, 7.09, 17.212], [3.195, 7.744, 16.379], [4.06, 2.848, 16.99], [7.406, 5.034, 16.669], [2.42, 4.571, 12.553], [9.711, 4.282, 19.476], [6.072, 3.869, 14.715], [10.223, 3.569, 13.323], [5.236, 1.737, 14.57], [8.428, 1.623, 13.749], [1.397, 5.825, 13.263]]}, "run_times": ["melt and quench of 2 cells with the learned potential PET-MAD, 64 runs (177 atoms): 2,160 to 5,797 s each on 4 vCPUs (AMD EPYC, Intel Xeon).", "r²SCAN relaxation, 128 runs (177 atoms): 133 to 955 s each on 16 vCPUs (AMD EPYC, Intel Xeon).", "HSE06 single point, 4 runs (177 atoms): 702 to 1,275 s each on 16 vCPUs (AMD EPYC, Intel Xeon)."]}